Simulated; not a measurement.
{"formula": "Cs3TlFe2Cl8", "space_group": "C2", "property": "orbital make-up of the electronic states", "method": {"name": "r²SCAN+U+rVV10 (U = 2.5 eV on Fe), with Löwdin's projections of the states", "program": "our DFT code", "known_error": "In our tests on eleven compounds of Cr to Ni, VASP's U, which acts on other orbitals than our DFT code's, gave the d states 1 to 9 points more of the valence edge, in one made the lowest empty state another band's, and moved the d states' centre up by up to 0.4 eV and the anion's p down by up to 0.6 in the five where those were compared, while another choice of orbitals often changes a share by 10 to 60% of itself."}, "notes": ["Our DFT code projects the states on free atoms' orbitals, made orthogonal by Löwdin's method, and our own script averages over energy, so counts and shares are approximate.", "A shell's centre is the mean energy of the middle 80% of its filled states, over all its element's atoms, and its marks are the means around their 10% and 90% points. Its count includes its share of the bonds, so a formally empty shell has one too.", "Energies are from the valence-band top, and states are counted down to −12 eV, or −17 for Cs 5p, Tl 6s, Tl 6p and Cl 3p. A shell may have gaps between its marks, so its centre is a mean and needn't be a level. Weight in a distant band can pull a mark far out, and the centre too.", "The U lowers the filled states of the shell that it acts on and raises the empty ones, so these figures depend on its size.", "The shares of the highest filled and the lowest empty state are means over any states that are degenerate with them. Those within 0.3 eV can differ, since a flatter band nearby can outweigh that state.", "The rest of the states lies in shells that aren't named, such as most elements' outer s, or in no orbital, as between the atoms. Most metals' empty p shells aren't projected on, so their neighbours' counts and shares take in part of that weight.", "The empty d shell of Cs isn't projected on, so the other atoms' shares take in part of that weight.", "These states are calculated without spin–orbit coupling, which would split Cs 5p and Tl 6p.", "The remaining notes are on the crystal's structure and ground state.", "In our tests on five chlorides and bromides, the gap in r²SCAN with a U was up to 1.5 eV too narrow.", "r²SCAN+U+rVV10 can choose the wrong magnetic order, or give one to a crystal that really has none.", "With a U, an order of the d orbitals can distort a crystal far more than it really does."], "caution": "The crystal's structure or ground state is in some doubt; see the notes after the results.", "values": {"filled_shells": {"Cs 5p": {"electrons_per_atom": 6.0, "centre_eV": -7.32, "lower_mark_eV": -7.5, "upper_mark_eV": -7.0}, "Tl 6s": {"electrons_per_atom": 1.9, "centre_eV": -3.67, "lower_mark_eV": -5.5, "upper_mark_eV": -0.8}, "Tl 6p": {"electrons_per_atom": 0.8, "centre_eV": null, "lower_mark_eV": null, "upper_mark_eV": -1.6}, "Fe 3d": {"electrons_per_atom": 6.2, "centre_eV": -3.51, "lower_mark_eV": -5.2, "upper_mark_eV": -0.4}, "Cl 3p": {"electrons_per_atom": 5.7, "centre_eV": -2.42, "lower_mark_eV": -4.1, "upper_mark_eV": -1.4}}, "shares_within_0.3_eV_of_the_valence_band_top_percent": {"Fe 3d": 78, "Cl 3p": 19, "Tl 6s": 1, "the rest": 1}, "shares_within_0.3_eV_of_the_conduction_band_bottom_percent": {"Fe 3d": 83, "Cl 3p": 7, "Tl 6p": 3, "the rest": 7}, "shares_of_the_highest_filled_state_percent": {"Fe 3d": 76, "Cl 3p": 21, "Tl 6s": 1, "the rest": 1}, "shares_of_the_lowest_empty_state_percent": {"Fe 3d": 74, "Tl 6p": 7, "Cl 3p": 7, "the rest": 12}}, "structure": {"cell": {"a": 12.868, "b": 7.475, "c": 9.431, "beta": 91.54}, "sites": [["Cs", "2a", 0, 0, 0], ["Cs", "4c", 0.1762, 0.5542, 0.3417], ["Tl", "2b", 0, 0.1107, 0.5], ["Fe", "4c", 0.1676, 0.574, 0.813], ["Cl", "4c", 0.0494, 0.3475, 0.7779], ["Cl", "4c", 0.0822, 0.801, 0.6745], ["Cl", "4c", 0.1878, 0.0205, 0.3269], ["Cl", "4c", 0.2244, 0.7239, 0.0106]], "relaxed_in": "r²SCAN+U+rVV10 (U = 2.5 eV on Fe)", "starting_structure": "a calculated one from the Alexandria database"}, "ground_state": {"method": "r²SCAN+U+rVV10", "program": "our DFT code", "energy_above_hull_meV_per_atom": 58, "magnetic_order": "antiferromagnetic"}, "notes_on_the_results": {"notes": ["Part of Tl 6p lies far down, among the s bands, which pull its lower mark down to −14.8 eV, and can pull its centre too, which comes out at −5.81 eV, so neither is given as a value.", "The highest energy at which Cs 5p holds most of the states is −7.00 eV, and the next band begins 1.40 eV above that.", "The remaining notes are on the crystal's structure and ground state.", "The crystal's relaxation moved far from the starting structure.", "The crystal's relaxation began in space group P-3m1 with 14 atoms in the primitive cell, and didn't keep that symmetry.", "The electrons with a U may settle in several states, and this is the lowest that a search found in this cell."]}, "run_times": {"this_property": ["Our DFT code, r²SCAN+U+rVV10 single point with density of states (14 atoms, 48 k-points, 486-point k-mesh for the density of states, spin-polarised): 6.2 min on 16 vCPUs (Intel Xeon)."]}}